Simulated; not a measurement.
{"formula": "CuAu3Te2", "space_group": "R-3m", "property": "surface energy and band edges", "of": {"face": "(1 1 -2 0)", "termination": "half a plane of Au, with CuAuTe2 at 1.99 Å beneath it as cut"}, "method": {"name": "r²SCAN+rVV10 on a slab", "program": "dft"}, "notes": ["The cut leaves half of one plane on each side, and a face that ends in a whole plane can have very different values.", "The cut breaks 4.9 Au–Te (2.59 Å) bonds per nm², besides 4.9 Cu–Au (2.73 Å) contacts, for the two new faces together.", "The slab is bare and stoichiometric. A learned potential (PET-OMat) chose its cut and starting positions, from which r²SCAN+rVV10 relaxed it, with its middle held.", "The values leave out spin–orbit coupling.", "The remaining notes are on the crystal's structure and ground state.", "r²SCAN+rVV10 puts Cu's and Ag's filled d levels too high, so such a compound's gap is typically 0.6 to 1.1 eV too narrow, and can close.", "With spin–orbit coupling a gap in r²SCAN+rVV10 is usually too narrow, so it needn't be nearer the real one than the gap without."], "caution": "Some of these results are doubtful; see the notes after them.", "values": {"surface_energy_J_per_m2": null, "ionisation_energy_eV": null, "electron_affinity_eV": null}, "structure": {"cell": {"a": 7.945, "c": 8.833}, "sites": [["Cu", "3a", 0, 0, 0], ["Au", "9d", 0.5, 0, 0.5], ["Te", "6c", 0, 0, 0.3023]], "relaxed_in": "r²SCAN+rVV10", "starting_structure": "a calculated one from the Open Quantum Materials Database", "slab": {"atoms": 72, "thickness_A": 23.8, "surface_cell": {"a": 7.46, "b": 10.9, "gamma": 84.8}}}, "ground_state": {"method": "r²SCAN+rVV10", "program": "dft", "energy_above_hull_meV_per_atom": 88, "magnetic_order": "none"}, "notes_on_the_results": {"notes": ["More than 3.5 Å below the face, neighbouring atoms move 0.6 Å against each other as the slab relaxes, so it may no longer be a piece of this crystal. So its figures are unreliable, and none is given as a value."], "on_the_method": {"known_error": "None applies, since it gives no value."}}, "run_times": {"this_property": ["The learned potential PET-OMat, first guess at the structure, which DFT may not use (6 atoms): 11 s on 4 vCPUs (AMD EPYC).", "The learned potential PET-OMat, screening and relaxations of candidate slabs, 3 runs (at most 128 atoms): from 61 s (1 face) to 7.9 min (12 faces) on 16 vCPUs, summing to 10 min.", "r²SCAN+rVV10 relaxation in a fixed cell, 6 runs (cell with vacuum): from 32 s (36 atoms, 6 k-points, 5 steps) to 2.7 min (72 atoms, 9 k-points, 6 steps) on 16 vCPUs, summing to 7.9 min.", "r²SCAN+rVV10 single point, 12 runs: from 6 s (12 atoms, 108 k-points) to 72 s (72 atoms, 12 k-points, cell with vacuum) on 16 vCPUs, summing to 6.5 min.", "r²SCAN+rVV10 single point, 2 runs: 11 s (6 atoms, 81 k-points) and 13 s (12 atoms, 54 k-points) on 4 vCPUs (Intel Xeon).", "r²SCAN+rVV10 single point with band energies, 3 runs (cell with vacuum): from 97 s (48 atoms, 18 k-points, bands at 22 k-points) to 2.0 min (84 atoms, 6 k-points, bands at 14 k-points) on 16 vCPUs (AMD EPYC), summing to 5.3 min.", "r²SCAN+rVV10 single point with band energies, 2 runs (6 atoms, bands at 1 k-point): 6 s (54 k-points) and 7 s (108 k-points) on 4 vCPUs (Intel Xeon).", "HSE06 single point with band energies (6 atoms, 108 k-points, bands at 3 k-points): 59 s on 16 vCPUs (Intel Xeon).", "HSE06 single point (60 atoms, 2 k-points, cell with vacuum): 2.1 min on 16 vCPUs (Intel Xeon).", "Together these used 8.8 vCPU-hours.", "These runs were for 4 cuts of its faces together."]}}